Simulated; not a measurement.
{"formula": "SrRhBi2", "space_group": "Cmcm", "property": "plasma frequency and Fermi velocity", "method": {"name": "r²SCAN+rVV10", "program": "The DFT code and BoltzTraP2 26.3.1", "known_error": "In our tests on 28 metals, its plasma frequencies missed the measured ones by 13% in the median and were mostly too high, most of all in the magnets Fe and FeSn, at 1.7 and 2.6 times the measured."}, "notes": ["BoltzTraP2 interpolated the bands from 7830 irreducible k-points. The sums over the Fermi surface are at 300 K, without spin–orbit coupling. The plasma frequency is Drude's, unscreened. All electrons are taken to have one mean free path λ, which isn't calculated. Correlations that make electrons heavier are left out."], "structure": {"cell": {"a": 4.737, "b": 19.08, "c": 5.002}, "sites": [["Sr", "4c", 0, 0.1097, 0.25], ["Rh", "4c", 0, 0.3155, 0.25], ["Bi", "4c", 0, 0.4527, 0.25], ["Bi", "4c", 0, 0.7457, 0.25]], "relaxed_in": "r²SCAN+rVV10", "starting_structure": "a calculated one from the Alexandria database"}, "values": {"plasma_frequency_eV": 3.07, "rms_fermi_velocity_1e5_m_per_s": 5.08, "resistivity_times_mean_free_path_1e-16_ohm_m2": 28.8, "lowest_plasma_frequency_eV": 2.16, "highest_plasma_frequency_eV": 4.03, "resistivity_times_mean_free_path_along_best_axis_1e-16_ohm_m2": 18.7, "resistivity_times_mean_free_path_along_worst_axis_1e-16_ohm_m2": 49.7}, "ground_state": {"method": "r²SCAN+rVV10", "program": "dft", "energy_above_hull_meV_per_atom": 48, "magnetic_order": "none"}, "notes_on_the_results": {"notes": ["The plasma frequency is 4.03 eV along a, 2.73 along c and 2.16 along b, with a root mean square of 3.07. On their own k-mesh, these sums have 0.40 states per eV and atom at the Fermi level.", "The resistivity times λ is 18.7 × 10⁻¹⁶ Ω m² along a, 32.8 along c and 49.7 along b, with a harmonic mean of 28.8.", "The remaining notes are on the crystal's structure and ground state.", "Another structure of this formula, one from Alexandria in space group Immm, lies 13 meV per atom below the crystal."]}, "run_times": {"this_property": ["r²SCAN+rVV10 single point with band energies, 16 runs (8 atoms, 216 k-points): from 16 s (bands at 190 k-points) to 99 s (bands at 1,566 k-points) on 16 vCPUs (Intel Xeon), summing to 9.8 min.", "BoltzTraP2, band interpolation and Boltzmann transport, 5 runs (8 atoms): from 5 s (5 bands, 68 irreducible k-points) to 47 s (6 bands, 2,800 irreducible k-points) on 4 vCPUs (AMD EPYC), summing to 75 s.", "BoltzTraP2, band interpolation and Boltzmann transport (8 atoms, 6 bands, 7,830 irreducible k-points): 3.2 min on 32 vCPUs (AMD EPYC).", "Together these used 4.4 vCPU-hours."]}}